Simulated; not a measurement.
{"material": "A free film of rock salt (Fm-3m) MgO with (210) faces, 11 layers of cations thick, at its crystal's own lattice, bare", "series": ["A free film of rock salt (Fm-3m) MgO with (210) faces, at its crystal's own lattice, bare. What changes is the thickness."], "method": "Plane-wave PAW DFT in VASP 6.6.1, with static nuclei and a 600 eV cutoff, on a neutral periodic film of Mg11O11 with 14 Å of vacuum and a dipole correction. It was cut from the crystal's r²SCAN+rVV10 structure (indexed on a cell of 4.187, 4.187 and 4.187 Å at 90.0°, 90.0° and 90.0°), with a face of 4.187 × 5.128 Å at 65.9°. Energies are on a 2×4 k-mesh that is shifted off Γ. Levels are on a 4×4 one with Γ, which can miss a band's edge, and so are HSE06's energies, as differences from r²SCAN+rVV10's. One-shot HSE06 is HSE06's energy and levels on r²SCAN+rVV10's orbitals, without self-consistency. There is no vibrational energy, substrate or electrode. The learned potential PET-MAD, with an electrostatic term of ours, relaxed 155 arrangements of a face on 1 cut between the layers of cations, with the inside held, and then 10 whole films. With its steps, r²SCAN+rVV10 relaxed 1 structure. No larger cell was searched, and no other phase unless the film fell into it. Every atom was free, with no symmetry. The other functionals' values are single points on that structure and on its crystal's. By our own marks, a film keeps its phase if at most a twentieth of its middle layers' bonds break, as few are new, and as vectors they lie within 0.35 Å of the crystal's on average. A bond that moves by over 1.2 Å counts as broken.", "known_errors": ["r²SCAN+rVV10's bare surface energies, as means over Wulff shapes, against 17 measured on oxides, nearly all by calorimetry on powders: 28% off on average (our mark is 25%), and 7 are too large in size; the changes between them are 79% off (mark 50%), and 37 of 49 go the right way. This missed our marks. The measurements disagree too: monoclinic ZrO2 has 3.45 J/m² by its heat of solution (Radha et al., 2009), and 1.93 by that of adsorbing water (Drazin and Castro, 2015).", "r²SCAN+rVV10's shifts of the outer atoms, against 18 from diffraction on TiO2, Al2O3, MgO and ZnO: 64% off on average (our mark is 40%), and 12 are too large in size; 16 of 18 have the right sign. This missed our marks.", "The crystals' ionisation energies in HSE06, one-shot or self-consistent, against 9 from photoemission on oxides and GaN: 7% off on average (our mark is 10%), and 3 are too large in size; the changes between them are 71% off (mark 50%), and 24 of 27 go the right way. This missed our marks.", "A search with twice the effort, from another seed, found a lower form, by over 0.02 J/m², in 0 of 40 bare films that keep their phase. The largest gain was 0.00 J/m², or 0% of their mean surface energy.", "The records give the forms so found, but a film with no such start may have missed as much.", "In PBEsol, Quantum ESPRESSO's energies for each area differ from VASP's by 1.1% on average, in 82 of our bare films.", "On average over the 12 of our bare MgO films that had both, one-shot HSE06 differs from self-consistent HSE06 by 0.3% in the energy for each area, +0.18 eV (+3.1%) in the ionisation energy and +0.05 eV (+1.3%) in the gap."], "thickness_at_the_crystal's_density_nm": 1.03, "r²SCAN+rVV10_phase": "Of the 42 bonds that its middle has as cut, it has broken 0, and it has made 0 new. As vectors they lie 0.06 Å from the crystal's. The coordination there is 6.0. So it keeps its phase.", "energies": {"about": "The film's energy over that of its crystal, for the area of its two faces, so it's their mean.", "surface_energy_J_per_m2": {"r²SCAN+rVV10": 2.06, "r²SCAN": 1.868, "PBEsol": 1.75, "LDA": 1.942, "one-shot HSE06": 1.742, "HSE06": 1.735, "spread_as_percent_of_the_main_value": 16}, "the_compound's_usual_phase": "rock salt (Fm-3m)", "the_film's_energy_over_that_phase's_crystal_meV_per_cation": {"r²SCAN+rVV10": 458.2, "r²SCAN": 415.6, "PBEsol": 389.2, "LDA": 431.9, "one-shot HSE06": 387.3, "HSE06": 386.0}}, "r²SCAN+rVV10_stress": {"about": "The film's stress beyond its crystal's, as the mean of its two faces. It's positive where a face would shrink, and x is along the cell's first axis.", "surface_stress_N_per_m": {"xx": 4.9, "yy": -1.78, "xy": 0.0}}, "levels_eV": {"the_top's_vacuum_over_the_bottom's": {"r²SCAN+rVV10": 0.0, "r²SCAN": 0.0, "PBEsol": 0.0, "LDA": 0.0, "HSE06": 0.0}, "about_the_edges": "Against the vacuum beside each face. The film's own edges are its last filled and first empty levels, wherever in the film they lie. The crystal's edges are those of the bulk, placed by the mean potential at the middle layers' cations, so they leave out surface states and confinement.", "the_film's_own_edges": {"r²SCAN+rVV10": {"top": {"ionisation_energy": 5.59, "electron_affinity": 1.79}, "bottom": {"ionisation_energy": 5.59, "electron_affinity": 1.78}, "gap": 3.81}, "one-shot HSE06": {"top": {"ionisation_energy": 6.4, "electron_affinity": 1.68}, "bottom": {"ionisation_energy": 6.4, "electron_affinity": 1.68}, "gap": 4.71}, "HSE06": {"top": {"ionisation_energy": 6.22, "electron_affinity": 1.57}, "bottom": {"ionisation_energy": 6.22, "electron_affinity": 1.56}, "gap": 4.65}}, "the_crystal's_edges": {"r²SCAN+rVV10": {"top": {"ionisation_energy": 5.68, "electron_affinity": -0.07}, "bottom": {"ionisation_energy": 5.68, "electron_affinity": -0.07}, "gap": 5.75}, "one-shot HSE06": {"top": {"ionisation_energy": 6.46, "electron_affinity": -0.14}, "bottom": {"ionisation_energy": 6.45, "electron_affinity": -0.14}, "gap": 6.6}, "HSE06": {"top": {"ionisation_energy": 6.26, "electron_affinity": -0.37}, "bottom": {"ionisation_energy": 6.26, "electron_affinity": -0.37}, "gap": 6.63}}}, "r²SCAN+rVV10_structure": {"about": "Coordinations are Hoppe's effective ones, with their weighted bond lengths. An anion's charge is Bader's, with its hydrogens'. A face's anions are those down to 1.2 Å under its outer layer of cations.", "space_group_within_0.05_A": "C2/m", "its_cut_leaves_two_like_faces": true, "the_crystal": {"coordination": 6.0, "bond_A": 2.093, "bader_charge_e": 1.67, "anions": ["1 O on 6 cations at 2.09 Å, -1.67 e"]}, "layers_of_cations_from_the_top": {"coordination": [3.9, 4.9, 5.8, 6.0, 6.0, 6.0, 6.0, 6.0, 5.8, 4.9, 3.9], "bond_A": [2.033, 2.044, 2.093, 2.09, 2.105, 2.081, 2.105, 2.09, 2.093, 2.044, 2.033], "bader_charge_e": [1.67, 1.66, 1.67, 1.67, 1.67, 1.67, 1.67, 1.67, 1.67, 1.66, 1.67]}, "spacings_between_them_A": [0.955, 0.734, 1.08, 0.909, 0.936, 0.936, 0.909, 1.08, 0.734, 0.955], "their_changes_from_the_crystal's_percent": [2.0, -21.6, 15.4, -2.9, -0.1, -0.1, -2.9, 15.4, -21.6, 2.0], "each_face's_anions_and_any_foreign_ones_inside": {"top": ["1 O on 4 cations at 2.06 Å, -1.66 e", "1 O on 5 cations at 2.04 Å, -1.66 e"], "bottom": ["1 O on 4 cations at 2.06 Å, -1.66 e", "1 O on 5 cations at 2.04 Å, -1.66 e"]}, "cell_A": [[4.187, 0.0, 0.0], [2.093, 4.681, 0.0], [0.0, 0.0, 23.4]], "fractional_positions": {"O": "0.7827 0.4337 0.7008; 0.0977 0.8036 0.6570; 0.3996 0.1997 0.6238; 0.7002 0.5986 0.5788; 0.9983 0.0023 0.5402; 0.2994 0.4000 0.5000; 0.6006 0.7978 0.4598; 0.8987 0.2015 0.4212; 0.1993 0.6003 0.3762; 0.5012 0.9964 0.3430; 0.8162 0.3664 0.2992", "Mg": "0.2784 0.4421 0.6972; 0.6024 0.7942 0.6564; 0.8993 0.2004 0.6250; 0.1981 0.6028 0.5788; 0.4992 0.0006 0.5400; 0.7994 0.4000 0.5000; 0.0997 0.7995 0.4600; 0.4008 0.1972 0.4212; 0.6996 0.5997 0.3750; 0.9965 0.0059 0.3436; 0.3205 0.3580 0.3028"}}, "run_times": ["a crystal's r²SCAN+rVV10 relaxation in VASP, with steps from PET-MAD (2 atoms): 89 s on 8 vCPUs (AMD EPYC).", "a search of the faces with the learned potential PET-MAD, 2 runs (22 atoms): 68 to 83 s each on 16 vCPUs (AMD EPYC).", "a film's r²SCAN+rVV10 relaxation in VASP, with steps from PET-MAD (22 atoms): 287 s on 16 vCPUs (Intel Xeon).", "a film's single points in VASP, in r²SCAN+rVV10, r²SCAN, PBEsol and the LDA, with Bader's charges by critic2 (22 atoms): 281 s on 16 vCPUs (AMD EPYC).", "a film's one-shot HSE06 single point in VASP, after one in r²SCAN+rVV10 (22 atoms): 197 s on 16 vCPUs (AMD EPYC).", "a film's HSE06 single point in VASP, after one in r²SCAN+rVV10 (22 atoms): 888 s on 32 vCPUs (AMD EPYC).", "a crystal's single points in VASP, in r²SCAN+rVV10, r²SCAN, PBEsol and the LDA, with Bader's charges by critic2, 2 runs (2 atoms): 107 to 153 s each on 8 vCPUs (AMD EPYC).", "a crystal's one-shot HSE06 single point in VASP, after one in r²SCAN+rVV10, 2 runs (2 atoms): 71 to 108 s each on 8 vCPUs (AMD EPYC).", "a crystal's HSE06 single point in VASP, after one in r²SCAN+rVV10, 2 runs (2 atoms): 366 to 779 s each on 16 vCPUs (AMD EPYC)."]}